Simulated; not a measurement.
{"material": "amorphous As₂₇Ge₂₇S₂₆Se₂₀", "nominal_atomic_percent": {"As": 27.0, "Ge": 27.0, "S": 26.0, "Se": 20.0}, "how_its_cells_were_made": "A learned potential (a NEP) cooled 6 melts of about 100 atoms (starting temperature 1200 K) at 0.7 K/ps, under 0.3 GPa, and another, PET-MAD, annealed them. VASP, in r²SCAN+rVV10 without spin, then relaxed each glass's atoms and volume at 0 K. The melts were cooled under a load, which was chosen to bring six trial glasses near their measured densities. So fast a quench leaves more disorder than a real glass has, and the composition may really crystallise or unmix.", "cells": 6, "density": {"method": "The volume that VASP's r²SCAN+rVV10 gave after the learned potential's quench.", "known_error": "It was about 4% under the measured density in 32 chalcogenide glasses and films.", "g_per_cm3": 4.0}, "thermal_conductivity": {"method": "Calculated by the harmonic theory of Allen and Feldman, in r²SCAN+rVV10 without spin, by our plane-wave PAW DFT code. That relaxed each cell's atoms again at its volume, to 0.003 eV/Å, and found its force constants by perturbation theory, at 300 eV and Γ. They were interpolated to 4×4×4 wavevectors, with the long-ranged forces of the Born charges. Those forces are left out in cell 3, where the filled and empty levels at that k-point, which may be a defect's, lie within 0.5 eV, and the levels there are smeared by 0.05 eV. A mode's diffusivity sums its couplings to the others by the heat flux, and we gave that sum's delta function a Gaussian's standard deviation of 0.48 to 0.54 meV, which is four spacings of the lower half of the modes. The modes have Bose–Einstein statistics, and the structure is frozen at every temperature. Anharmonicity, the long free paths of sound waves, any electrons' heat and a film's interfaces are left out.", "known_error": "It usually reads low, and it failed its check on changes. For about 35 chalcogenide glasses and films at room temperature, it gave a median of about 0.75 of the measured value, and 0.6 to 1.15 for eight in ten. Most bulk selenides read about 0.7, as did Ge₂Sb₂Te₅, the best-measured film, while one laboratory's films and two Te-rich glasses mostly read high. It followed the changes among bulk Ge–Ga–Se glasses, but among like tellurides it did worse than assuming none. Other temperatures are unchecked, and many such glasses soften or crystallise below 600 K.", "numerical_tests": "In tests on about ten chalcogenide cells, another k-point moved the value at 300 K by up to 4%, and the recommended 500 eV by about 1% at most. Leaving out the Born charges' forces lowered it by 2 to 6%. VASP's force constants, with our own sum, gave 7% more in one cell. Twice the atoms moved GeSe₂'s by −1 ± 3%.", "at_300_k_w_per_m_k": 0.181, "its_standard_error_over_the_cells": 0.002, "by_cell_at_300_k_w_per_m_k": {"1": 0.175, "2": 0.177, "3": 0.187, "4": 0.179, "5": 0.188, "6": 0.178}, "thermal_diffusivity_at_300_k_mm2_per_s": 0.125, "by_temperature_w_per_m_k": {"100 K": 0.158, "150 K": 0.171, "200 K": 0.176, "250 K": 0.179, "300 K": 0.181, "400 K": 0.182, "500 K": 0.183, "600 K": 0.184}}, "minimum_thermal_conductivity": {"method": "Cahill and Pohl's formula, for comparison, with the speeds of sound from Voigt's averages of VASP's r²SCAN+rVV10 elastic constants. For those a learned potential proposed how the ions follow a strain.", "known_error": "It reads high. For about 35 chalcogenides, the value at 300 K was a median 1.3 times the measured one, and 1.1 to 2.1 for eight in ten. Such cells' Young's moduli average about 14% under the measured ones, so the speeds are probably a little low.", "longitudinal_and_transverse_speeds_km_per_s": [2.8, 1.56], "at_300_k_w_per_m_k": 0.36, "at_high_temperature_w_per_m_k": 0.37}, "thermodynamics": {"method": "Our harmonic sums over the same r²SCAN+rVV10 modes of our DFT code, at constant volume.", "known_error": "They weren't checked against measurements. They leave out anharmonicity, expansion, the glass transition and the configurational entropy.", "heat_capacity_j_per_g_k": {"100 K": 0.237, "150 K": 0.297, "200 K": 0.33, "250 K": 0.349, "300 K": 0.36, "400 K": 0.373, "500 K": 0.379, "600 K": 0.382}, "vibrational_entropy_at_300_k_j_per_k_and_mole_of_atoms": 35.6, "zero_point_energy_mev_per_atom": 33.3}, "vibrations": {"method": "Our sums over the same harmonic r²SCAN+rVV10 modes and Allen–Feldman diffusivities of our DFT code, with the cells pooled. A participation ratio is 1 where all atoms share a mode's energy equally.", "known_error": "They weren't checked against measurements. In four cells of various glasses, VASP's wavenumbers agreed within about 5 cm⁻¹ (root mean square). So small a cell describes the lowest band poorly, and overstates a localised mode's participation ratio.", "columns": ["per cent of the modes", "their mean diffusivity in mm²/s", "per cent of the conductivity at 300 K", "their mean participation ratio at Γ", "per cent of the infrared intensity at Γ, by the Born charges of cells 1, 2, 4, 5 and 6"], "by_wavenumber_per_cm": {"0 to 50": [10.1, 0.396, 34.4, 0.43, 0.8], "50 to 100": [20.9, 0.216, 38.6, 0.45, 3.9], "100 to 150": [17.5, 0.114, 16.9, 0.38, 6.4], "150 to 200": [9.7, 0.039, 3.1, 0.17, 8.1], "200 to 250": [14.3, 0.024, 2.7, 0.14, 13.7], "250 to 300": [11.1, 0.024, 2.0, 0.11, 18.7], "300 to 350": [6.6, 0.022, 1.0, 0.06, 22.5], "350 to 400": [7.7, 0.021, 1.1, 0.07, 21.2], "400 to 450": [2.1, 0.015, 0.2, 0.06, 4.8]}}, "dielectric_response": {"method": "Perturbation theory in r²SCAN+rVV10 by our DFT code, on one shifted k-point, with the ions' part from the harmonic modes at Γ. One soft mode can dominate that part in a cell, so these are medians over cells 1, 2, 4, 5 and 6.", "known_error": "These weren't checked against measurements, and defect levels in a quenched cell's gap can inflate them. In 99 chalcogenide cells the electronic constant was a median 6% above that of a method in VASP, and the static one 9%. In cells 1 and 5, the program warned that the k-points may be too few for this response.", "electronic_dielectric_constant": 8.39, "static_dielectric_constant": 12.2, "mean_born_charges_e": {"As": 0.39, "Ge": 2.22, "S": -1.75, "Se": -1.3}}, "run_times": ["r²SCAN+rVV10 relaxation, perturbation theory with a field and Allen–Feldman sums in our DFT code, 5 runs (96 to 104 atoms): 644 to 897 s each on 16 vCPUs (AMD EPYC).", "r²SCAN+rVV10 relaxation, perturbation theory and Allen–Feldman sums in our DFT code (96 atoms): 593 s on 16 vCPUs (AMD EPYC)."]}